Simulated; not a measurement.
{"formula": "Ra2CrUO6", "space_group": "Fm-3m", "property": "band gap", "method": {"name": "HSE06, without phonons or spin–orbit coupling", "program": "dft", "known_error": "We have no test on such magnets, and in our tests on four magnetic dioxides of actinides HSE06 missed the measured gap by 0.3 eV on average."}, "notes": ["The least direct gap is taken within one spin.", "Excitations within a partly filled d shell can absorb light far below this gap.", "Spin–orbit coupling, which is left out, splits a partly filled f shell, and may change this gap markedly.", "The remaining notes are on the crystal's structure and ground state.", "Nearly all the compounds of Ra from which the hull is built are copies of like elements' compounds, so a missing competing phase is likelier than usual.", "The ground state's moments on uranium are the spins alone, without the orbital moments that spin–orbit coupling brings. The real moments on uranium, and their order, may be quite different, or they may vanish.", "r²SCAN+U can choose the wrong magnetic order, or give one to a crystal that really has none."], "caution": "The crystal's structure or ground state is in some doubt; see the notes after the results.", "values": {"band_gap_eV": 3.9, "gap_type": "indirect", "valence_top_at": "W", "conduction_bottom_at": "L", "least_direct_gap_eV": 3.93, "least_direct_gap_at": "L", "band_gap_with_spin_orbit_eV": null, "sizes_of_the_largest_moments_within_atomic_spheres_μB": {"Cr": 2.52, "U": 0.87}}, "structure": {"cell": {"a": 8.418}, "sites": [["Ra", "8c", 0.25, 0.25, 0.25], ["Cr", "4a", 0, 0, 0], ["U", "4b", 0.5, 0.5, 0.5], ["O", "24e", 0.2429, 0, 0]], "relaxed_in": "r²SCAN+U (U = 1 eV on Cr and 1 eV on uranium)", "starting_structure": "a guess, made by putting other elements into another crystal's structure, with its cell estimated from like compounds, by learned potentials and a fit to DFT's volumes"}, "ground_state": {"method": "r²SCAN+U", "program": "dft", "energy_above_hull_meV_per_atom": 0, "band_gap_eV": 2.65, "band_gap_with_spin_orbit_eV": 2.34, "magnetic_order": "ferrimagnetic", "kind_of_order_is_decided_in_this_method": false}, "notes_on_the_results": {"notes": ["Both edges belong to the minority spin.", "HSE06 with spin–orbit coupling isn't set up here for magnets. The change that the coupling makes in r²SCAN+U would leave a gap of 3.59 eV, but what it does to this partly filled shell there needn't hold in HSE06.", "The remaining notes are on the crystal's structure and ground state.", "The magnetic order is undecided, since the lowest states are too close to rank with confidence.", "The gap depends on the order: in r²SCAN+U and on the same k-points, another state, with opposed spins and no net moment, has a gap that is 0.30 eV narrower."]}, "run_times": {"this_property": ["HSE06 single point, 2 runs (10 atoms, 4×4×4 k-mesh, spin-polarised): 44 s each on 16 vCPUs (Intel Xeon).", "PBEsol+U single point, 2 runs (10 atoms, 16 k-points, spin-polarised): 8 to 10 s each on 4 vCPUs (Intel Xeon).", "PBEsol+U search for the lowest filling of the orbitals (10 atoms, 16 k-points, spin-polarised, light settings): 22 s on 4 vCPUs (Intel Xeon).", "Together these used 26 vCPU-minutes."]}}